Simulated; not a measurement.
{"step": "N2H4* → NH2NH* + H*", "covered_by": "cymene*, 1 in the cell, or 0.6 a nm²", "abbreviations": {"cymene": "p-cymene, C10H14"}, "face": "Ru(0001)", "about": "Part of a network of reactions for the thermal atomic layer deposition of Ru on itself. The slab was cut from the crystal at rev-vdW-DF2's lattice (a = 2.711, c = 4.276 Å), and is 6.4 Å thick, with its lowest 50% of atoms held. In rev-vdW-DF2's tests of this slab with Cl, CO and an adatom, a finer k-mesh than the energies' moved an energy of adsorption by up to 0.01 eV (0.5%), a wider cell (where the site was the same) by 0.01 eV (0.6%), and more held layers by 0.07 eV (3.3%), where the percentages are of those energies' mean size.", "method": "Plane-wave PAW DFT in our DFT code. rev-vdW-DF2 made the structures and vibrations, from starts that learned potentials proposed, and r²SCAN+rVV10, optB88-vdW and RPBE are single points on those structures. optB88-vdW is close kin to rev-vdW-DF2, so their agreement shows little. RPBE has no dispersion, so it binds large fragments too weakly, to the slab and to each other. A star marks what is adsorbed. Energies are electronic, with no zero-point energy unless they say so. PET-MAD ran with D3 dispersion. The slab is Ru100, with its lowest 50 atoms held, in a cell of 1.59 nm² by 25 Å, with a dipole correction. Its k-mesh is 2×2 shifted for structures and 3×3 shifted for energies, which are extrapolated from a Gaussian smearing of 0.2 eV. Each energy had a search for lower electronic states. rev-vdW-DF2's also tested for a magnet, and the other methods have spin only where it found one. In a bond or a structure the slab's atoms are marked (s) and the layer's (l), and z is from the slab's highest atom under the layer alone. Atoms count as bonded within 1.22 times the sum of their covalent radii plus 0.1 Å, and hollows of different stacking aren't told apart. Wavenumbers are with the slab held still, so by the reduced mass the stretch of a bond to one of its atoms is too low, by up to about half where that atom is much the lighter. The layer is held still too, so the stretch of a heavy atom's bond to one of its light atoms can be several times too low. The layer's copies are spectators, and whatever the equation names is added to them. Every structure has that same count, which stay whole on the slab but are arranged anew, and its energy is taken against the layer alone, as its own search arranged it, which needn't be the lowest way. What is added can squeeze the spectators into the rest of a small cell, which can cost more than on a wide face at this coverage. Only a metal atom that is added, bare or in a complex, may bond to spectators, and not if one of its ligands is their like. Any other bond to one counts as another species, and so as another step. Whether such a layer would form, or last at a process's temperature, isn't tested here. Each reactant and product is at its lowest found, in a cell of its own with the whole layer.", "the_layer_alone_in_rev-vdW-DF2": {"copies_by_their_bonds": {"C to 1 Ru (×5); H to 1 Ru": 1}}, "search": "The learned potential PET-MAD began 18 scans and 40 guesses with the bonds half made, tried tops in 64 further arrangements of the spectators, and refined the lowest. DFT tried 3 of its lowest paths, and a lower one may exist. Moves between sites, of the spectators too, are taken to be faster than the step.", "known_errors": ["Against 15 barriers of small molecules on Ru, Rh, Ir and NiAl, derived from measurements (three are those of functionals that match molecular beams, one of them RPBE), the mean absolute error was 0.41 eV (46% of the mean size) in rev-vdW-DF2, 0.50 (55%) in r²SCAN+rVV10, 0.35 (39%) in optB88-vdW and 0.16 (18%) in RPBE. On average rev-vdW-DF2 put the 7 from the gas 0.56 eV (77%) too low, the 5 splittings on the surface 0.29 eV (31%) too low and the 3 recombinations 0.28 eV (22%) too high. In rev-vdW-DF2, 29 differences between them of over 0.2 eV (0.87 on average) were 58% off, and 86% had the right sign. So rev-vdW-DF2 missed our pass mark (0.2 eV and 25%, with differences under 50% off and 85% right in sign). RPBE met it. Trends between faces are barely tested. No measured case had a halogen, a precursor or a large ligand, or was on Mo or a silicide.", "That check is of clean faces. Among spectators only two values were checked, water's binding among O on Ru and CO's barrier to burning among O on Rh (with 0.44 of a layer, against the measured 0.5), and the mean absolute error was 0.18 eV (20% of the mean size) in rev-vdW-DF2, 0.33 (37%) in r²SCAN+rVV10, 0.18 (21%) in optB88-vdW and 0.27 (30%) in RPBE. These are too few for a pass.", "A lower arrangement may exist. A fragment that is no step's reactant has seldom had such a start.", "Of 161 random states and tops on covered faces, a search twice as long from another seed found one lower by over 0.1 eV for 29 (18%), by 1.12 eV at most, and only a higher one for 25. It found one for 1 of the 2 that had none.", "In 14 random cases with no spin in the narrower cells, VASP's r²SCAN+rVV10 gave the saddles' heights over their two ends within 0.008 eV of this program's on average (1.0% of their mean size), and 0.04 eV at worst."], "outcome": "The top is a saddle that was converged on DFT's forces, with a negative curvature along its mode. DFT relaxations from its two sides gave the structures before and after it. Those could stop at 0.05 eV/Å, so either may be a shelf and no true minimum.", "top_above_the_reactants_eV": {"covered": {"rev-vdW-DF2": 0.85, "r²SCAN+rVV10": 0.92, "optB88-vdW": 0.86, "RPBE": 0.81, "range": "0.11 eV, 13% of their mean size (0.07 eV without RPBE)"}, "clean": {"rev-vdW-DF2": 0.86, "r²SCAN+rVV10": 0.93, "optB88-vdW": 0.9, "RPBE": 0.92}}, "top_above_the_free_molecule_eV": {"covered": {"rev-vdW-DF2": -0.62, "r²SCAN+rVV10": -0.7, "optB88-vdW": -0.56, "RPBE": 0.3, "range": "1.00 eV, 183% of their mean size (0.14 eV without RPBE)", "signs": "differ, but only by RPBE's"}, "clean": {"rev-vdW-DF2": -0.87, "r²SCAN+rVV10": -0.98, "optB88-vdW": -0.78, "RPBE": 0.13}}, "top_above_the_products_eV": {"covered": {"rev-vdW-DF2": 1.63, "r²SCAN+rVV10": 1.78, "optB88-vdW": 1.59, "RPBE": 1.46, "range": "0.32 eV, 20% of their mean size (0.19 eV without RPBE)"}, "clean": {"rev-vdW-DF2": 1.6, "r²SCAN+rVV10": 1.74, "optB88-vdW": 1.58, "RPBE": 1.53}}, "reaction_energy_eV": {"covered": {"rev-vdW-DF2": -0.78, "r²SCAN+rVV10": -0.85, "optB88-vdW": -0.73, "RPBE": -0.65, "range": "0.20 eV, 27% of their mean size (0.12 eV without RPBE)", "signs": "agree"}, "clean": {"rev-vdW-DF2": -0.74, "r²SCAN+rVV10": -0.81, "optB88-vdW": -0.68, "RPBE": -0.61}}, "rise_of_the_top_from_the_clean_face_eV": {"rev-vdW-DF2": 0.25, "r²SCAN+rVV10": 0.29, "optB88-vdW": 0.21, "RPBE": 0.16, "range": "0.13 eV, 57% of their mean size (0.08 eV without RPBE)", "signs": "agree"}, "rates": {"about": "By transition-state theory, at kT/h over the highest in free energy of the top and the two sides, with no tunnelling, diffusion or count of equivalent paths. Where two fragments meet, a constant is per site, and is to be multiplied by both coverages. The adsorbate's atoms vibrate harmonically on a rigid slab, with imaginary modes and those under 50 cm⁻¹ raised to that, which understates the entropy of what is loosely bound. They leave out the layer's own vibrations and the entropy of its arrangements.", "°C": [200, 300, 400], "forward": {"rev-vdW-DF2_zero_point_change_to_the_top_eV": -0.26, "rev-vdW-DF2_prefactor_over_the_top_at_300_°C_per_s": "8.5e+12", "log10_rate_constant_per_s": {"rev-vdW-DF2": [6.5, 7.7, 8.6], "r²SCAN+rVV10": [5.7, 7.0, 8.0], "optB88-vdW": [6.4, 7.6, 8.5], "RPBE": [6.9, 8.0, 8.8], "range": [1.2, 1.0, 0.8], "range_without_RPBE": [0.8, 0.7, 0.6]}}, "backward": {"rev-vdW-DF2_zero_point_change_to_the_top_eV": -0.1, "rev-vdW-DF2_prefactor_over_the_top_at_300_°C_per_s": "3.9e+13", "log10_rate_constant_per_s": {"rev-vdW-DF2": [-2.8, 0.2, 2.3], "r²SCAN+rVV10": [-4.4, -1.1, 1.1], "optB88-vdW": [-2.4, 0.5, 2.5], "RPBE": [-1.0, 1.7, 3.5], "range": [3.4, 2.8, 2.4], "range_without_RPBE": [2.0, 1.6, 1.4]}}, "from_the_gas": {"about": "Of an ideal gas that is trapped at every collision, and then either leaves or takes this step, on 15 sites a nm². It assumes a free way to where the path begins, which may be a ready hole in the layer, so the real chance may be orders of magnitude lower.", "collisions_per_site_and_s_at_10_Pa": [14000.0, 13000.0, 12000.0], "log10_chance_per_collision_if_the_way_in_is_free": {"rev-vdW-DF2": [0.0, 0.0, 0.0], "r²SCAN+rVV10": [0.0, 0.0, 0.0], "optB88-vdW": [0.0, 0.0, 0.0], "RPBE": [-5.5, -5.1, -4.8], "range": [5.5, 5.1, 4.8], "range_without_RPBE": [0.0, 0.0, 0.0]}}}, "in_rev-vdW-DF2": {"apart": {"N2H4*": "N to 1 Ru (×2)", "H*": "H to 3 Ru", "NH2NH*": "N to 2 Ru; N to 1 Ru"}, "along_the_path": {"before": {"eV_against_the_top_on_the_structures_mesh": -0.8, "parting_N4–H5_Å": 1.03, "bonded": "N to 1 Ru (×2)"}, "top": {"eV_against_the_top_on_the_structures_mesh": 0.0, "parting_N4–H5_Å": 1.5, "bonded": "N to 1 Ru (×2); H to 1 Ru"}, "after": {"eV_against_the_top_on_the_structures_mesh": -1.61, "parting_N4–H5_Å": 4.31, "bonded": "N to 1 Ru; N to 2 Ru; H to 3 Ru"}}, "at_the_top": {"bonds_to_the_slab_Å": {"N1–Ru(s)": [2.19], "N4–Ru(s)": [2.1], "H5–Ru(s)": [1.88]}, "own_bonds_Å": {"N1–H2": 1.03, "N1–H3": 1.03, "N1–N4": 1.44, "N4–H6": 1.03}, "bader_charge_e": -0.19, "bader_charges_e": {"N1": -0.68, "H2": 0.38, "H3": 0.38, "N4": -0.67, "H5": 0.06, "H6": 0.35}, "work_function_eV": {"the_layer_alone": 4.25, "with_it": 3.82}, "wavenumbers_cm-1": "1239i 125 188 215 364 388 449 485 569 869 974 1033 1176 1277 1538 3260 3309 3347", "to_the_nearest_spectators_Å": ["H5–H(l) 2.65"], "structure_Å": "N1 0.00 0.00 2.05; H2 -0.71 -0.61 2.48; H3 0.87 -0.04 2.59; N4 -0.49 1.35 1.94; H5 0.53 2.27 1.32; H6 -0.98 1.66 2.79; Ru(s) 0.25 -0.65 -0.03; Ru(s) -1.12 1.66 -0.04; Ru(s) 1.68 1.72 -0.07; H(l) -0.01 4.65 2.35"}}, "notes": ["Some of the clean face's values are from a cell of another width."], "doubts": ["The barrier to getting through the layer from the gas has no estimate here, and may be what limits this step."], "run_times": ["a search for a fragment's layers with the learned potential PET-MAD (244 atoms): 3,726 s on 16 vCPUs (AMD EPYC).", "anneals by molecular dynamics, and relaxations with a learned potential, and not DFT (124 atoms): 136 s on one shared H100.", "relaxations with a learned potential, and not DFT (124 atoms): 2 s on one shared H100.", "rev-vdW-DF2 relaxation of a slab in our DFT code, 5 runs (124 atoms): 252 to 509 s each on 16 vCPUs (AMD EPYC).", "a run of our DFT code that needed more memory (124 atoms): 637 s on 16 vCPUs (AMD EPYC).", "rev-vdW-DF2 single point on a slab in our DFT code, with a search for lower electronic states (124 atoms): 344 s on 32 vCPUs (AMD EPYC).", "a search for a fragment's poses with the learned potential PET-MAD (106 atoms): 143 s on 16 vCPUs (AMD EPYC).", "a search for a step's saddles with the learned potential PET-MAD, 2 runs (106 to 130 atoms): 1,544 to 1,766 s each on 16 vCPUs (AMD EPYC, Intel Xeon).", "a search for a fragment's poses among spectators with the learned potential PET-MAD (130 atoms): 389 s on 16 vCPUs (AMD EPYC).", "rev-vdW-DF2 search for a saddle and its ends in our DFT code, with the learned potential PET-MAD choosing the steps (130 atoms): 2,528 s on 16 vCPUs (AMD EPYC).", "r²SCAN+rVV10 single point on a slab in our DFT code, with a search for lower electronic states, 2 runs (124 to 130 atoms): 345 to 531 s each on 16 vCPUs (AMD EPYC).", "optB88-vdW single point on a slab in our DFT code, with a search for lower electronic states, 2 runs (124 to 130 atoms): 95 to 297 s each on 16 vCPUs (AMD EPYC, Intel Xeon).", "RPBE single point on a slab in our DFT code, with a search for lower electronic states, 2 runs (124 to 130 atoms): 77 to 200 s each on 16 vCPUs (AMD EPYC, Intel Xeon).", "rev-vdW-DF2 single point on a slab in our DFT code, with a search for lower electronic states, 2 runs (124 to 130 atoms): 85 to 2,048 s each on 16 vCPUs (AMD EPYC, Intel Xeon).", "rev-vdW-DF2 force constants of an adsorbate by finite differences in our DFT code (130 atoms): 2,295 s on 16 vCPUs (AMD EPYC)."]}